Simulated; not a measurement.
{"formula": "Ti2Pd5", "space_group": "C2/c", "property": "orbital make-up of the electronic states", "method": {"name": "r²SCAN, with Löwdin's projections of the states", "program": "our DFT code", "known_error": "In our tests on 61 crystals, our DFT code and VASP agreed within 0.05 eV on a centre and 1 point on a share nine times in ten, but another choice of orbitals often changes a share by 10 to 60% of itself, and typically moves a centre by 0.1 eV, or by 0.3 for an early metal's d and 0.7 for a metal's p."}, "notes": ["Our DFT code projects the states on free atoms' orbitals, made orthogonal by Löwdin's method, and our own script averages over energy, so counts and shares are approximate.", "A shell's centre is the mean energy of the middle 80% of its filled states, over all its element's atoms, and its marks are the means around their 10% and 90% points. Its count includes its share of the bonds, so a formally empty shell has one too.", "Energies are from the Fermi level, and states are counted down to −12 eV, or −17 for Ti 3d. A shell may have gaps between its marks, so its centre is a mean and needn't be a level. Weight in a distant band can pull a mark far out, and the centre too.", "Densities of states are of both spins, and are converged to about 5%, except beside narrow peaks and in dips. Those at the Fermi level are averaged over about 0.1 eV, so beside a steep edge they take in its tail.", "The rest of the states lies in shells that aren't named, such as most elements' outer s, or in no orbital, as between the atoms. Most metals' empty p shells aren't projected on, so their neighbours' counts and shares take in part of that weight."], "structure": {"cell": {"a": 12.585, "b": 4.69, "c": 7.205, "beta": 95.25}, "sites": [["Ti", "8f", 0.0866, 0.1956, 0.1037], ["Pd", "4e", 0, 0.7079, 0.25], ["Pd", "8f", 0.1279, 0.3098, 0.4574], ["Pd", "8f", 0.2124, 0.1787, 0.82]], "relaxed_in": "r²SCAN", "starting_structure": "a calculated one from the Alexandria database"}, "values": {"filled_shells": {"Ti 3d": {"electrons_per_atom": 2.7, "centre_eV": -2.38, "lower_mark_eV": -5.0, "upper_mark_eV": -0.2}, "Pd 4d": {"electrons_per_atom": 9.3, "centre_eV": -3.37, "lower_mark_eV": -5.1, "upper_mark_eV": -1.5}}, "states_at_the_fermi_level_per_eV_per_atom": 0.71, "mean_states_per_eV_per_atom_in_ranges_from_the_fermi_level": {"−1.5 to 0 eV": 0.72, "−0.3 to 0 eV": 0.76, "0 to 0.3 eV": 0.57, "0 to 1.5 eV": 0.89}, "shares_at_the_fermi_level_percent": {"Ti 3d": 55, "Pd 4d": 24, "the rest": 21}, "states_at_the_fermi_level_per_eV_per_atom_of_its_element": {"Ti 3d": 1.36, "Pd 4d": 0.24}}, "ground_state": {"method": "r²SCAN", "program": "our DFT code", "energy_above_hull_meV_per_atom": 92, "magnetic_order": "none"}, "notes_on_the_results": {"notes": ["Within 1.5 eV of the Fermi level the density of states, per eV and atom and averaged over about 0.1 eV, is highest (1.18) at the lower end of that range. Within 1.5 eV of the Fermi level it is lowest (0.53) at −0.70 eV."]}, "run_times": {"this_property": ["Our DFT code, r²SCAN single point with density of states (14 atoms, 320 k-points, 2,025-point k-mesh for the density of states): 2.8 min on 16 vCPUs (Intel Xeon)."]}}